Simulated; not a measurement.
{"film": "amorphous In–Ga–Zn oxide (In:Ga:Zn = 5:1:3)", "defect": "an oxygen vacancy", "method": "Plane-wave PAW DFT in VASP 6.6.1, with the potentials In_d, Ga_d_GW, Zn, O and H, at 450 eV, in a periodic amorphous cell of about 72 metal atoms, made self-consistent at the one k-point (¼, ¼, ¼). Each run begins with a rough one in PBEsol, which in a charged cell gives a BRMIX warning, as it starts from neutral atoms. Every run is a single point at a structure that r²SCAN relaxed in our DFT code, in a cell that a learned potential had quenched. A defect's structure is a minimum from a search about one site. It needn't be the lowest there, nor its charge the stable one. The cell has one defect for about 100 O, and a uniform background cancels any charge. Its O are matched to the perfect film's by the least movement, which also names any vacant site, and a distance from the defect is from the nearest of that site and its H. r²SCAN and LAK are meta-GGAs, and HSE06 is a screened hybrid. A shift is a core electron's binding energy, as XPS sees it, less its element's mean in the perfect cell. An initial-state shift has no hole, and is that of the depth of r²SCAN's 1s level, for the metals too. A shift with the hole comes from the cost in total energy of taking an electron from one atom's O 1s, In 3d, Ga 2p or Zn 2p shell and out of the cell, while the valence electrons relax, without spin, and the atoms and the other core electrons are held. That cost less the 1s level's depth is set against its mean over eight O, or two atoms of that metal, drawn at random from the perfect cell, and the difference is added to the initial-state shift. A defect's cell is aligned with the perfect one on the levels of the half of the atoms that lie furthest from the defect. The atoms described are any hydroxyl's O, the nearest metal to any H on metal and, where electrons are trapped, the nearby metal or pair of metals whose spheres gain most s electrons in r²SCAN. Beside an H, those must also match the metals that hold the electrons in our DFT code. If that leaves no O or no metal, the most changed one is added, which is that within 4 Å whose 1s level the defect moves most, up or down. In, Ga and Zn count as bonded to O within 2.65, 2.35 and 2.5 Å, and to H within 2.45, 2.2 and 2.25, and H to O within 1.3.", "film's_making": "The film is modelled by 6 cubic, periodic and stoichiometric cells of 168 atoms, with no surface and no hydrogen of their own. A learned potential cooled each from a melt, at 10 K/ps from 1,900 to 700 K, at no pressure. 2 more of this film's cells were dropped for beginning to crystallise. r²SCAN relaxed the cells to zero pressure, though a cube keeps a shear stress of about 1 GPa, and aged them: it put a vacancy (neutral, and +2) or a proton at each O, or a hydride beside each metal atom, relaxed, undid that and relaxed again, and kept any form that was over 0.04 eV lower with no O–O or metal–metal bond. A wider search can still find lower ones. A sputtered or ALD film isn't made so, and its structure may differ.", "known_errors": "An initial-state shift can have the wrong sign beside a defect: in our first 450 or so defects, r²SCAN's hole added 0.4 to 1.0 eV at a hydroxyl, and took 0.3 to 1.0 eV from a metal with trapped electrons, 0.2 ± 0.1 from a hydride's metal and 0.1 ± 0.2 from an O beside a vacancy. Beside a charged defect that was alone, with no free carriers, the shifts would be roughly 0.2 eV higher for each positive charge and lower for each negative one, which can be 100% of them, and that isn't added. The few drawn atoms leave the zero of the shifts with a hole unsure by about 0.04 eV, or 8% of a shift of 0.5 eV. In five defects' cells, a cutoff of 600 eV or four k-points moved r²SCAN's shifts by at most 0.01 eV, or 2% of their mean size. Between gases, such shifts were within about 5% of those of PySCF with all electrons, though each metal had only two or three gases. No larger cell was tried, and no second code has repeated a film.", "lab_check": "Against hydroxyls' measured O 1s shifts in eight crystalline hydroxides and oxyhydroxides, r²SCAN's were 14% (0.16 eV) off on average, mostly too small, which passes our bar of 25%. LAK's and HSE06's were 12% off. In amorphous InGaZnO₄, ZnGa₂O₄ and ZnAl₂O₄, seven separations of O 1s from a metal's line, less the same in that metal's own oxide, were 92% (0.23 eV) off in r²SCAN, which misses that bar, though the sources themselves scatter by 0.1 to 0.3 eV. The shifts of metal–metal bonds in GaSe and InSe had the right sign and were 33% too small, but are too few for a test. No shift at a vacancy or a hydride was checked.", "series": "XPS shifts: oxygen vacancies in amorphous In–Ga–Zn oxide (In:Ga:Zn = 5:1:3)", "cell": {"name": "cell 4, site 101", "atoms_with_no_defect": "In40 Ga8 Zn24 O96", "side_Å": 13.02, "film's_density_g/cm³": 6.31}, "charge": "+2", "metals_about_the_vacant_site_in_the_perfect_film": "In2Zn", "atoms_within_4_Å_of_the_defect_or_described_below,_by_their_numbers_in_this_cell,_xyz_in_Å": "the vacant site: 0.00 0.00 0.00; Zn 62: -0.21 -1.53 1.34; O 113: 0.63 1.56 -1.56; O 85: -0.98 -2.08 -0.39; In 21: -1.23 1.91 -0.73; In 26: 2.05 0.03 -1.38; O 93: 0.95 -0.22 2.31; O 141: -2.72 0.62 0.12; O 120: 2.42 -1.51 0.02; O 163: 2.92 1.34 0.03; O 116: -1.59 -1.05 2.72; O 94: 1.33 -1.13 -2.92; In 29: -2.91 -1.49 -1.03; In 8: -0.55 0.84 3.35; In 38: 3.05 -0.04 1.80; O 81: -1.22 3.42 0.70; Zn 59: -3.19 -0.46 1.89; O 146: -1.82 1.77 -2.76; O 145: 0.29 -3.43 1.68; Zn 60: 0.10 1.79 -3.46; Ga 45: -0.14 -2.14 -3.28; O 151: -1.87 -1.66 -3.03", "atoms": [{"line": "O 1s of atom 93", "is": "the most changed O within 4 Å", "neighbours_(and_how_many_O_each_metal_has)": "Zn at 2.01 Å (4 O), In at 2.11 Å (5 O), In at 2.17 Å (7 O), In at 2.30 Å (6 O)", "from_the_defect_Å": 2.51, "in_the_perfect_film": "In at 2.10 Å (5 O), In at 2.12 Å (6 O), Zn at 2.13 Å (5 O), In at 2.14 Å (6 O)", "moved_from_there_Å": 0.29, "initial-state_shift_in_r²SCAN_eV": 0.49, "of_which_the_change_from_the_perfect_film_eV": 0.38, "shift_with_the_hole_eV": {"r²SCAN": 0.32, "LAK": 0.33, "HSE06": 0.35}}, {"line": "In 3d of atom 21", "is": "the most changed metal within 4 Å", "neighbours": "O at 2.07, 2.08, 2.12 and 2.15 Å; nearest metal Zn at 3.04 Å", "from_the_defect_Å": 2.39, "in_the_perfect_film": "O at 2.02, 2.11, 2.15, 2.26 and 2.28 Å; nearest metal Zn at 3.12 Å", "moved_from_there_Å": 0.37, "initial-state_shift_in_r²SCAN_eV": 0.85, "of_which_the_change_from_the_perfect_film_eV": 0.66, "shift_with_the_hole_eV": {"r²SCAN": 0.76, "LAK": 0.77, "HSE06": 0.84}}], "other_atoms_within_4_Å": {"columns": "the atom (and its neighbours), its distance from the defect in Å, its initial-state shift in r²SCAN, and the change in that from the perfect film, in eV", "rows": ["Zn 62 (4 O, was 5 O) 2.05 0.16 0.43", "O 113 (In2Zn, was In3Zn) 2.29 0.17 0.36", "O 85 (In2Zn, was In2GaZn) 2.33 -0.01 -0.18", "In 26 (5 O, was 6 O) 2.47 -0.10 0.31", "O 141 (In2GaZn) 2.79 0.72 0.30", "O 120 (In4) 2.85 -0.18 0.14", "O 163 (In4) 3.21 -0.17 0.02", "O 116 (In2Zn2) 3.32 0.31 -0.01", "O 94 (In2Ga) 3.40 0.16 -0.05", "In 29 (6 O) 3.43 0.17 -0.22", "In 8 (5 O) 3.50 0.25 0.00", "In 38 (7 O, was 6 O) 3.54 0.17 0.20", "O 81 (In2Zn2) 3.69 0.46 0.04", "Zn 59 (4 O) 3.74 0.21 0.03", "O 146 (In2Zn2) 3.75 0.28 -0.07", "O 145 (In3Zn) 3.83 -0.02 0.00", "Zn 60 (4 O) 3.89 -0.16 0.09", "Ga 45 (4 O) 3.92 0.12 0.03", "O 151 (InGaZn2) 3.92 0.48 0.20"]}, "initial-state_shifts_in_r²SCAN_of_the_cell's_95_O": {"mean_change_from_the_perfect_film_of_the_12_within_4_Å_eV": 0.09, "greatest_eV": {"here": 0.97, "at_the_same_sites_in_the_perfect_film": 0.92}, "number_over_+0.8_eV": {"here": 1, "at_the_same_sites_in_the_perfect_film": 1}}, "rough_addition_to_the_shifts_beside_the_defect_if_it_were_alone,_with_no_background_or_free_carriers,_as_a_point_charge_in_the_film's_calculated_static_permittivity_eV": 0.36, "mean_seconds_for_one_hole_on_16_vCPUs,_with_the_last_two_starting_from_r²SCAN's_orbitals": {"the start in PBEsol": 227, "r²SCAN": 396, "LAK": 434, "HSE06": 2277}, "run_times": ["r²SCAN ground state, with core levels and field gradients, in VASP, 2 runs (167 to 168 atoms): 618 to 646 s each on 16 vCPUs (AMD EPYC).", "single points with a core hole in r²SCAN, then LAK, then HSE06, in VASP, 2 runs (167 atoms): 3,045 to 3,628 s each on 16 vCPUs (AMD EPYC, Intel Xeon).", "LAK ground state, with core levels and field gradients, in VASP (167 atoms): 759 s on 16 vCPUs (AMD EPYC).", "HSE06 ground state, with core levels and field gradients, in VASP (167 atoms): 3,188 s on 16 vCPUs (AMD EPYC)."]}